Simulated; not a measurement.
{"formula": "LaMgFeAl2", "space_group": "P4/mmm", "property": "electric field gradients and quadrupole couplings", "method": {"name": "r²SCAN", "program": "dft", "known_error": "In our tests on 74 crystals, none a known magnet or with a U, 83 quadrupole couplings lay typically 10% from the measured ones, but small ones can be far off, and in four salts with nearly degenerate d orbitals Fe's Mössbauer splittings were mostly 1.6 to 3 times too large."}, "notes": ["The gradients are for atoms at rest. Vzz is the tensor's principal value of largest size. A coupling is the size of eQVzz/h, for the isotope's tabulated quadrupole moment Q (Stone, IAEA, INDC(NDS)-0833, 2021).", "The gradients are those of the magnetic state, whose order, uneven filling of the orbitals or slight distortion can give a site a gradient or an asymmetry that the structure's symmetry forbids. Where it makes a site's atoms differ, the largest is given. An NQR line leaves out the hyperfine field of that order, which would split it.", "The remaining notes are on the crystal's structure and ground state.", "r²SCAN puts the magnetic metals Cr, Fe and Co too low in energy beside many of their compounds, so one that has been made can seem unstable, most of all where that element is among its competing phases.", "r²SCAN can give a metal moments that are too large, or that the real one lacks, and can choose the wrong order."], "caution": "Some of these results are doubtful; see the notes after them.", "values": {"sites": {"La": {"Vzz_1e21_V_per_m2": -0.02}, "Mg": {"Vzz_1e21_V_per_m2": -2.66, "asymmetry": 0.0, "isotope": "25Mg", "quadrupole_coupling_size_MHz": 12.8, "highest_NQR_line_MHz": 3.84}, "Fe": {"Vzz_1e21_V_per_m2": 0.3, "asymmetry": 0.0}, "Al": {"Vzz_1e21_V_per_m2": -4.51, "asymmetry": 0.39, "Vzz_axis": "at right angles to c (towards a neighbouring Fe)", "isotope": "27Al", "quadrupole_coupling_size_MHz": 16.0, "highest_NQR_line_MHz": 4.67}}}, "structure": {"cell": {"a": 4.656, "c": 4.83}, "sites": [["La", "1a", 0, 0, 0], ["Mg", "1c", 0.5, 0.5, 0], ["Fe", "1d", 0.5, 0.5, 0.5], ["Al", "2e", 0, 0.5, 0.5]], "relaxed_in": "r²SCAN", "starting_structure": "a calculated one from the Alexandria database"}, "ground_state": {"method": "r²SCAN", "program": "dft", "energy_above_hull_meV_per_atom": 150, "magnetic_order": "antiferromagnetic"}, "notes_on_the_results": {"notes": ["By Löwdin's projections, Al's p orbital along the axis of Vzz holds 0.91 electrons, and the two across it 0.77 each on average. These counts move charge from anions to cations, so they compare only between sites with like neighbours, and to about 0.03 electron. In our tests an imbalance of under 0.2 electron followed the gradient poorly.", "At La, Mg and Fe, a coarser mesh of k-points may change the gradient by up to a quarter, or by 0.04 × 10²¹ V/m² where it is small.", "At La the asymmetry comes out as 0.00, and 139La's coupling and highest NQR line as 0.092 and 0.02 MHz. Only Vzz is given as a value, and it shows only that the gradient is near zero, since in a metal so small a one may be mostly the k-mesh's noise."]}, "run_times": {"this_property": ["r²SCAN single point with electric field gradients, 2 runs (10 atoms, spin-polarised): 25 s (10×10×10 k-mesh) and 42 s (2,025 k-points) on 16 vCPUs (Intel Xeon).", "r²SCAN single point (10 atoms, 432 k-points, spin-polarised): 16 s on 16 vCPUs (Intel Xeon).", "Together these used 22 vCPU-minutes."]}}